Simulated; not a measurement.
{"formula": "AgIn2SbTe2", "space_group": "I-4m2", "property": "Seebeck coefficient against doping and temperature", "of": {"carriers": "electrons"}, "method": {"name": "Boltzmann equation at a constant relaxation time, on HSE06's bands with spin–orbit coupling, as our own script fitted them to its levels and r²SCAN's", "program": "The DFT code and BoltzTraP2 26.3.1", "known_error": "In our tests on five undoped semimetals at 300 K, it had the wrong sign in two, and missed the measured coefficients by 8 to 79 μV/K, while it gave another, Fe₂VAl, a false gap of about 1 eV. In later tests with the DFT code on ScAs and WSi₂, whose bands overlap by over 1 eV, it had the right signs, and missed their small coefficients by up to 7 μV/K. In our tests on 16 doped crystals with gaps under 1 eV in r²SCAN, it missed 66 measured coefficients by 20 μV/K in the median, and nine in ten by under 70. Our checks add no k-points between the lines that a note describes, so a value can occasionally be off by several times what they show, above all where many bands cross near an edge, as in a supercell."}, "notes": ["The undoped values hang on the gap, and the coefficient above all on the assumption that electrons and holes have the same relaxation time. At 300 K they hold only for a perfect crystal, since a real one's defects can outnumber so few carriers.", "Each mass is that of one parabolic band with as many electrons and the same conductivity or Seebeck coefficient. Those are of the electrons alone, and count the undoped crystal's own among them.", "The values without an axis are for grains of all orientations side by side.", "While one sign of carrier conducts, the coefficient depends on how the relaxation time changes with energy, and not on its length. The second set of values has scattering in proportion to the density of states, which in doped crystals missed measurements by more, nearly always falling short, and sometimes had the wrong sign.", "Doping only moves the Fermi level in the static crystal's bands, which is crude at 10²¹ per cm³. Phonon drag and polarons are left out, and whether the crystal can be so doped or so heated isn't calculated.", "The remaining notes are on the crystal's structure and ground state.", "r²SCAN+rVV10 puts Cu's and Ag's filled d levels too high, so such a compound's gap is typically 0.6 to 1.1 eV too narrow, and can close.", "With spin–orbit coupling a gap in r²SCAN+rVV10 is usually too narrow, so it needn't be nearer the real one than the gap without."], "caution": "Some of these results are doubtful; see the notes after them.", "structure": {"cell": {"a": 4.562, "c": 19.532}, "sites": [["Ag", "2a", 0, 0, 0], ["In", "4e", 0, 0, 0.3338], ["Sb", "2c", 0, 0.5, 0.25], ["Te", "4f", 0, 0.5, 0.5804]], "relaxed_in": "r²SCAN+rVV10", "starting_structure": "a calculated one, made by putting other elements into a structure from the Materials Project or the Crystallography Open Database and relaxing it with the learned potential PET-OMat"}, "values": {"net_doping_per_cm3": [1e+18, 1e+19, 1e+20, 1e+21], "seebeck_coefficient_microvolt_per_K": {"300 K": [-124, -44, null, null], "600 K": [-201, -89, null, null], "900 K": [-162, -138, null, null]}, "seebeck_coefficient_with_scattering_by_density_of_states_microvolt_per_K": {"300 K": [null, -5, null, null], "600 K": [-130, -18, null, null], "900 K": [-134, -42, null, null]}, "seebeck_coefficient_by_axis_microvolt_per_K": {"a": {"300 K": [-123, -44, null, null], "600 K": [-200, -89, null, null], "900 K": [-160, -139, null, null]}, "c": {"300 K": [-126, -44, null, null], "600 K": [-203, -89, null, null], "900 K": [-164, -136, null, null]}}, "conductivity_over_relaxation_time_1e18_per_ohm_m_s": {"300 K": [0.47, 2.8, null, null], "600 K": [0.42, 2.7, null, null], "900 K": [0.69, 2.4, null, null]}, "conductivity_over_relaxation_time_by_axis_1e18_per_ohm_m_s": {"a": {"300 K": [0.48, 2.9, null, null], "600 K": [0.42, 2.7, null, null], "900 K": [0.7, 2.5, null, null]}, "c": {"300 K": [0.45, 2.8, null, null], "600 K": [0.4, 2.6, null, null], "900 K": [0.66, 2.4, null, null]}}, "undoped_seebeck_coefficient_microvolt_per_K": {"300 K": -377, "600 K": -191, "900 K": -132}, "undoped_seebeck_coefficient_with_scattering_by_density_of_states_microvolt_per_K": {"300 K": -472, "600 K": -230, "900 K": -154}, "undoped_seebeck_coefficient_by_axis_microvolt_per_K": {"a": {"300 K": -376, "600 K": -190, "900 K": -130}, "c": {"300 K": null, "600 K": -193, "900 K": -137}}, "undoped_conductivity_over_relaxation_time_1e18_per_ohm_m_s": {"300 K": null, "600 K": 0.13, "900 K": 0.56}, "undoped_conductivity_over_relaxation_time_by_axis_1e18_per_ohm_m_s": {"a": {"300 K": 0.0032, "600 K": 0.14, "900 K": 0.57}, "c": {"300 K": null, "600 K": 0.13, "900 K": 0.54}}, "undoped_carriers_of_each_sign_per_cm3": {"300 K": 4800000000000000.0, "600 K": 2.8e+17, "900 K": 1.5e+18}, "fermi_level_above_the_conduction_band_bottom_eV": {"300 K": [0.07, 0.25, null, null], "600 K": [0.03, 0.23, null, null], "900 K": [0.02, 0.2, null, null]}, "conductivity_mass_in_electron_masses": {"300 K": [0.06, 0.099, null, null], "600 K": [0.072, 0.11, null, null], "900 K": [0.092, 0.12, null, null]}, "seebeck_mass_in_electron_masses": {"300 K": [0.047, 0.069, null, null], "600 K": [0.054, 0.073, null, null], "900 K": [0.068, 0.087, null, null]}, "highest_power_factor_over_relaxation_time_1e10_W_per_m_K2_s": {"300 K": 0.73, "600 K": 4.1, "900 K": 14}, "doping_at_that_power_factor_per_cm3": {"300 K": 9e+17, "600 K": 6e+19, "900 K": 8e+19}, "seebeck_coefficient_at_that_power_factor_microvolt_per_K": {"300 K": -133, "600 K": -68, "900 K": -116}, "with_a_coefficient_of_at_least_100_microvolt_per_K": {"highest_power_factor_over_relaxation_time_1e10_W_per_m_K2_s": {"600 K": 2.1}, "doping_at_that_power_factor_per_cm3": {"600 K": 6e+18}, "seebeck_coefficient_at_that_power_factor_microvolt_per_K": {"600 K": -111}}, "gap_of_these_bands_eV": 0.28}, "ground_state": {"method": "r²SCAN+rVV10", "program": "dft", "energy_above_hull_meV_per_atom": 17, "magnetic_order": "none"}, "notes_on_the_results": {"notes": ["The bands are r²SCAN's, corrected by a fit to HSE06's own levels at 52 k-points. Near the edges the fit misses a point that is left out of it by about 13 meV, on average.", "The bands have a gap of 0.28 eV, against a gap of 0.01 eV in r²SCAN with spin–orbit coupling.", "Within 0.3 eV of their bottom, the conduction bands have minima at Γ (one valley).", "The sums count the calculated bands' states within 1.2 eV of the band edges, with BoltzTraP2's limit on the Fermi function's argument (fd._FD_XMAX) set to 60. For the second set, our script finds the mean squared velocity at each energy in bins of 0.005 meV, on up to eight randomly shifted k-meshes.", "BoltzTraP2 interpolated the bands from 314 k-points that symmetry leaves distinct, and misses further points near the edges by about 2 meV. The crystal's lattice planes lie up to 9.8 Å apart, so each k-point near a band edge was put on a line of 12 across the zone, at right angles to those planes. As a check, the sums were repeated with lines of half as many, and with a Fourier series that is smoother from one line to the next, and on a coarser mesh of the interpolated bands, each time with other random shifts. That changes the given tables of Seebeck coefficients and conductivities by 5% or less, with a coefficient's size taken as at least 86 μV/K and at most 500. Any that it changes by over 5%, or doesn't give, is null, as is an axis's coefficient wherever its conductivity is. So is any mass or power factor that rests on one, or itself changes by over 10%, or whose best doping isn't settled.", "The undoped crystal's own electrons and holes change the coefficient by 10 μV/K or more up to 10¹⁸ per cm³ at 600 K and up to 10¹⁸ at 900 K, and the second set's often at heavier doping and lower temperature too. Those values hang on the gap, and on giving electrons and holes the same relaxation time.", "A Seebeck coefficient is also null where the Fermi level would lie over 0.5 eV beyond the gap, which wasn't calculated.", "The highest power factor is sought among the dopings of 10¹⁷ to 10²¹ per cm³ that give the coefficient the carriers' own sign, and leave the Fermi level within 0.5 eV of the gap. At 600 and 900 K it is still rising at one of those limits. At 600 K its coefficient is under 100 μV/K in size, so the carriers' own conduction of heat would leave a poor thermoelectric."]}, "run_times": {"this_property": ["r²SCAN single point, 2 runs (6 atoms): 5 s (75 k-points) and 12 s (243 k-points) on 4 vCPUs (Intel Xeon 6975P-C).", "r²SCAN single point with band energies, 3 runs (6 atoms, 100 k-points): from 8 s (bands at 3 k-points) to 18 s (bands at 65 k-points) on 4 vCPUs (Intel Xeon), summing to 43 s.", "r²SCAN+SOC single point with band energies, 5 runs (6 atoms, 100 k-points): from 17 s (bands at 30 k-points) to 34 s (bands at 87 k-points) on 16 vCPUs, summing to 2.2 min.", "r²SCAN+SOC single point with band energies, 2 runs (6 atoms, 100 k-points): 27 s (bands at 6 k-points) and 38 s (bands at 12 k-points) on 4 vCPUs (AMD EPYC).", "Gaussian-process model of a hybrid's correction to the bands, 4 runs: 1 to 2 s each on 4 vCPUs (AMD EPYC), summing to 6 s.", "HSE06+SOC single point with band energies, 3 runs (6 atoms, 25 k-points, light settings): from 2.1 min (bands at 14 k-points) to 2.8 min (bands at 18 k-points) on 16 vCPUs (AMD EPYC), summing to 7.0 min.", "BoltzTraP2, band interpolation and Boltzmann transport, 4 runs (6 atoms, 8 bands): from 26 s to 46 s (both of those: 314 irreducible k-points) on 4 vCPUs (AMD EPYC), summing to 2.1 min.", "BoltzTraP2, band interpolation and search for valleys (6 atoms, 8 bands, 128 irreducible k-points): 12 s on 4 vCPUs (AMD EPYC).", "Together these used 2.8 vCPU-hours."]}}